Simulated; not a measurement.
{"formula": "WSb2O6", "space_group": "P-1", "property": "dielectric response", "method": {"name": "r²SCAN perturbation theory, at 0 K", "program": "dft"}, "notes": ["The indices and the reflectance, at normal incidence, hold well below the gap and above the vibrations, and the polarisability is by Clausius and Mossotti's relation. A single permittivity is a mean over directions, and the single index and the reflectance follow from the mean electronic permittivity. The principal indices are listed lowest first, and the birefringence is their spread.", "Tensors have x along a and y in the plane of a and b, and a Born tensor is that of the atom at its site's listed position, with a row for each direction of the field. An element's sites are numbered in the structure's order.", "The listed frequencies are harmonic, at Γ and transverse, with each degenerate set given once. Stability away from Γ wasn't calculated.", "The values leave out spin–orbit coupling.", "The remaining notes are on the crystal's structure and ground state.", "The gap in r²SCAN is typically 20 to 30% too narrow, by our tests."], "structure": {"cell": {"a": 7.471, "b": 7.501, "c": 10.252, "alpha": 70.81, "beta": 71.17, "gamma": 83.31}, "sites": [["W", "2i", 0.2277, 0.2714, 0.0107], ["W", "2i", 0.2681, 0.7734, -0.0002], ["Sb", "2i", 0.0683, 0.1255, 0.671], ["Sb", "2i", 0.1279, 0.5683, 0.6682], ["Sb", "2i", 0.3787, 0.9235, 0.3335], ["Sb", "2i", 0.425, 0.374, 0.3319], ["O", "2i", 0.0246, 0.7439, 0.9432], ["O", "2i", 0.0895, 0.7337, 0.1866], ["O", "2i", 0.1241, 0.8023, 0.434], ["O", "2i", 0.1942, 0.3774, 0.5635], ["O", "2i", 0.2424, 0.0895, 0.1852], ["O", "2i", 0.2504, 0.4747, 0.0599], ["O", "2i", 0.2453, 0.0253, 0.9435], ["O", "2i", 0.2659, 0.4031, 0.813], ["O", "2i", 0.3079, 0.1173, 0.4354], ["O", "2i", 0.3833, 0.69, 0.5626], ["O", "2i", 0.4011, 0.7576, 0.8147], ["O", "2i", 0.4749, 0.7541, 0.0577]], "relaxed_in": "r²SCAN", "starting_structure": "a calculated one from the Materials Cloud three-dimensional crystals database, as copied in the data set Massive Atomic Diversity"}, "values": {"static_permittivity": 38.5, "electronic_permittivity": 5.39, "ionic_permittivity": 33.1, "refractive_index": 2.32, "principal_refractive_indices": [2.22, 2.292, 2.447], "birefringence": 0.227, "reflectance_below_the_gap": 0.158, "electronic_polarisability_Å3_per_formula_unit": 18.2, "static_permittivity_tensor": [[25.6, 3.8, -15.2], [3.8, 23.7, -14.8], [-15.2, -14.8, 66.2]], "electronic_permittivity_tensor": [[5.18, 0.2, -0.16], [0.2, 5.09, -0.18], [-0.16, -0.18, 5.9]], "born_charges_e": [{"site": "W1", "mean": 7.87, "tensor": [[7.87, -0.12, 0.18], [0.7, 8.1, -0.78], [0.82, -1.29, 7.64]]}, {"site": "W2", "mean": 7.94, "tensor": [[8.44, 0.21, -0.57], [-0.56, 7.69, 0.25], [-1.06, 0.78, 7.68]]}, {"site": "Sb1", "mean": 4.1, "tensor": [[3.89, 0.22, -0.7], [0.21, 3.53, 0.35], [-0.78, 0.64, 4.89]]}, {"site": "Sb2", "mean": 4.23, "tensor": [[3.59, 0.35, 0.27], [0.36, 3.94, -0.7], [0.51, -1.03, 5.16]]}, {"site": "Sb3", "mean": 4.08, "tensor": [[3.48, 0.21, 0.53], [0.11, 3.85, -0.85], [0.65, -0.99, 4.93]]}, {"site": "Sb4", "mean": 4.2, "tensor": [[4.05, 0.13, -0.62], [0.2, 3.47, 0.56], [-0.99, 0.68, 5.08]]}, {"site": "O1", "mean": -2.63, "tensor": [[-5.45, -0.34, 0.17], [-0.26, -1.21, 0.01], [0.08, 0.03, -1.23]]}, {"site": "O2", "mean": -3.01, "tensor": [[-2.04, 0.01, 1.63], [0.41, -2.35, -1.02], [1.94, -1.21, -4.63]]}, {"site": "O3", "mean": -2.48, "tensor": [[-3.23, 0.23, -0.52], [-0.77, -1.28, 0.85], [-0.44, 0.77, -2.92]]}, {"site": "O4", "mean": -2.52, "tensor": [[-1.37, -1.02, 0.78], [-0.03, -3.22, -0.63], [0.71, -0.45, -2.95]]}, {"site": "O5", "mean": -2.94, "tensor": [[-2.36, 0.68, -0.99], [0.53, -2.2, 1.68], [-1.54, 2.06, -4.25]]}, {"site": "O6", "mean": -2.69, "tensor": [[-1.48, -0.82, -0.11], [-1.01, -5.34, -0.3], [-0.1, -0.17, -1.27]]}, {"site": "O7", "mean": -2.59, "tensor": [[-1.21, -0.08, -0.14], [0.03, -5.22, 0.3], [-0.08, 0.24, -1.33]]}, {"site": "O8", "mean": -3.0, "tensor": [[-2.23, 0.43, -0.95], [0.11, -1.69, 1.38], [-1.14, 1.5, -5.09]]}, {"site": "O9", "mean": -2.45, "tensor": [[-1.33, -0.98, 0.73], [0.04, -3.19, -0.54], [0.68, -0.42, -2.83]]}, {"site": "O10", "mean": -2.53, "tensor": [[-3.35, 0.21, -0.53], [-0.79, -1.26, 0.84], [-0.33, 0.79, -2.98]]}, {"site": "O11", "mean": -2.89, "tensor": [[-1.67, 0.33, 1.24], [0.47, -2.43, -1.37], [1.4, -1.92, -4.56]]}, {"site": "O12", "mean": -2.71, "tensor": [[-5.59, 0.36, -0.4], [0.25, -1.19, -0.03], [-0.32, -0.01, -1.36]]}], "infrared_active_frequencies_cm-1": [51, 64, 87, 92, 93, 108, 136, 137, 158, 162, 164, 169, 174, 179, 182, 193, 206, 219, 228, 243, 256, 259, 266, 284, 296, 311, 321, 329, 350, 356, 360, 370, 382, 426, 426, 438, 454, 491, 493, 537, 574, 645, 649, 668, 692, 699, 712, 741, 745, 947, 950], "permittivity_that_each_adds": [10.8, 1.31, 0.27, 0.01, 0.07, 8.38, 0.14, 0.24, 0.5, 0.96, 0.59, 0.65, 0.02, 0.07, 0.02, 0.19, 0.06, 0.54, 0.1, 0.55, 0.36, 0.02, 0.47, 0.18, 0.35, 0.37, 0.38, 0.37, 0.37, 0.06, 0.54, 1.27, 0.19, 0.03, 0.13, 0.21, 0.52, 0.02, 0.0, 0.54, 0.08, 0.04, 0.1, 0.2, 0.33, 0.24, 0.27, 0.03, 0.02, 0.0, 0.0], "other_optical_frequencies_cm-1": [45, 46, 71, 74, 80, 86, 93, 96, 114, 130, 132, 137, 142, 152, 160, 167, 172, 184, 194, 197, 222, 227, 242, 248, 264, 270, 281, 288, 318, 323, 333, 349, 370, 379, 389, 418, 421, 426, 444, 447, 481, 497, 561, 562, 604, 652, 672, 674, 683, 713, 720, 801, 832, 985], "highest_polar_longitudinal_frequency_cm-1": 950}, "measured": ["Measured on Sb2WO6 (P-1): highest zone-centre phonon 884 cm⁻¹ (nanostructure, 295 K, Raman).", "Measured on (SbO)2WO4 (tungstibite, P21212): refractive index 2.285 (single crystal, at 589 nm, least principal value).", "Measured on (SbO)2WO4 (tungstibite, P21212): refractive index 2.58 (single crystal, at 589 nm, greatest principal value)."], "ground_state": {"method": "r²SCAN", "program": "dft", "energy_above_hull_meV_per_atom": 0, "magnetic_order": "none"}, "notes_on_the_results": {"notes": ["Of the 33.1 that the ions add to the mean permittivity, 10.8 comes from the vibration at 51 cm⁻¹ (kinetic energy 47% Sb, 37% W and 16% O) and 8.38 from that at 108 cm⁻¹ (48% Sb, 28% O and 24% W). The polar vibrations' mean frequency, weighted by what each adds and taken over inverse squares, is 78 cm⁻¹.", "The lowest optical vibration's kinetic energy is 79% Sb, 11% W and 10% O, and the highest one's 99% O.", "The structure's symmetry forbids piezoelectricity."], "on_the_method": {"known_error": "In our tests against measurements, in r²SCAN, electronic permittivities over 5, in transition metals' compounds, were typically 16% too high (12 crystals), and static ones from 20 to 40 were 16% off (20, mostly measured at room temperature)."}}, "run_times": {"this_property": ["r²SCAN DFPT Γ-point phonons, permittivity and Born charges with their ground state (36 atoms, 40 k-points, further k-points of its own for the field's response): 6.6 min on 16 vCPUs (AMD EPYC).", "r²SCAN DFPT Γ-point phonons with their ground state (36 atoms, 140 k-points): 23 min on 16 vCPUs (AMD EPYC).", "Together these used 7.8 vCPU-hours."]}}